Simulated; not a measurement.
{"formula": "CaZnV2O6", "space_group": "P-1", "property": "band gap", "method": {"name": "HSE06, without phonons or spin–orbit coupling", "program": "dft", "known_error": "In our tests on seven magnetic oxides of Ti or V, HSE06's gap was 0.9 to 2.2 eV wider than the measured one."}, "notes": ["The least direct gap is taken within one spin.", "HSE06's band edges were sought on its k-mesh, at points where the ground state's bands lie at or near their edges, and where its own levels pointed to a narrower gap. So a place that symmetry doesn't fix is usually taken from those bands, and is only rough.", "HSE06 can hold up moments and open a false gap in a compound that is really a metal, as many with one d electron or a mixed valence are.", "Coordinates of k are in the reciprocal axes of the conventional cell.", "The remaining notes are on the crystal's structure and ground state.", "r²SCAN+U can choose the wrong magnetic order, or give one to a crystal that really has none.", "A U can give moments to a compound with one d electron that really has none, as it does the metal SrVO₃, and VO₂, whose ions really pair.", "With a U, an order of the d orbitals can distort a crystal far more than it really does."], "caution": "The crystal's structure or ground state is in some doubt; see the notes after the results.", "values": {"band_gap_eV": 2.47, "gap_type": "indirect", "valence_top_at": "zone-boundary point k = (0, 0.5, 0)", "conduction_bottom_at": "near k = (−0.14, 0.17, 0.16)", "least_direct_gap_eV": 2.53, "least_direct_gap_at": "near k = (−0.14, 0.17, 0.16)", "sizes_of_the_largest_moments_within_atomic_spheres_μB": {"V": 0.74}}, "structure": {"cell": {"a": 6.01, "b": 6.882, "c": 7.212, "alpha": 96.79, "beta": 106.15, "gamma": 106.65}, "sites": [["Ca", "2i", 0.2185, 0.0642, 0.3716], ["Zn", "2i", 0.2674, 0.8195, 0.7193], ["V", "2i", 0.1916, 0.5838, 0.2527], ["V", "2i", 0.3178, 0.2769, 0.9348], ["O", "2i", 0.0102, 0.7218, 0.1266], ["O", "2i", 0.0641, 0.347, 0.3123], ["O", "2i", 0.2096, 0.0821, 0.696], ["O", "2i", 0.3554, 0.775, 0.4758], ["O", "2i", 0.4009, 0.1438, 0.1121], ["O", "2i", 0.4018, 0.5543, 0.1141]], "relaxed_in": "r²SCAN+U (U = 1 eV on V)", "starting_structure": "a calculated one from the Alexandria database"}, "ground_state": {"method": "r²SCAN+U", "program": "dft", "energy_above_hull_meV_per_atom": 98, "band_gap_eV": 0.96, "magnetic_order": "ferromagnetic", "kind_of_order_is_decided_in_this_method": false}, "notes_on_the_results": {"notes": ["Both edges belong to the majority spin.", "The remaining notes are on the crystal's structure and ground state.", "The crystal's relaxation moved far from the starting structure.", "The crystal's relaxation began in space group C2/c with 20 atoms in the primitive cell, and didn't keep that symmetry.", "The magnetic order is undecided, since an order that lay near or below parallel spins in rougher runs has no final run on this structure."]}, "run_times": {"this_property": ["HSE06 single point with band energies (20 atoms, 36 k-points, bands at 9 k-points, spin-polarised): 68 s on 16 vCPUs (AMD EPYC)."]}}